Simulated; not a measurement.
{"step": "Si2H6* + Br* → SiH3SiH2* + HBr*", "face": "Mo₅Si₃(110)", "about": "Part of a network of reactions for the thermal atomic layer deposition of Mo5Si3 on itself. The slab was cut from the crystal at rev-vdW-DF2's lattice (a = 9.661, c = 4.905 Å), and is 6.8 Å thick, with its lowest 39% of atoms held and Si outermost. In rev-vdW-DF2 it had the lowest surface energy of 18 endings of 3 low-index faces that aren't polar, each in its smallest cell, at chemical potentials midway between those of the film's equilibria with its two neighbouring solids. In rev-vdW-DF2's tests of this slab with Cl, CO and an adatom, a finer k-mesh than the energies' moved an energy of adsorption by up to 0.01 eV (0.7%), a wider cell (where the site was the same) by 0.010 eV (0.5%), and more held layers by 0.11 eV (5.8%), where the percentages are of those energies' mean size.", "method": "Plane-wave PAW DFT in our DFT code. rev-vdW-DF2 made the structures and vibrations, from starts that learned potentials proposed, and r²SCAN+rVV10, optB88-vdW and RPBE are single points on those structures. optB88-vdW is close kin to rev-vdW-DF2, so their agreement shows little, and RPBE has no dispersion, so it binds large fragments too weakly. A star marks what is adsorbed. Each fragment is alone in its cell on a clean face, where a film that grows is crowded and rough. Energies are electronic, with no zero-point energy unless they say so. The slab is Mo30Si24, with its lowest 21 atoms held, in a cell of 1.01 nm² by 25 Å, with a dipole correction. Its k-mesh is 2×2 shifted for structures and 3×3 for energies, which are extrapolated from a Gaussian smearing of 0.2 eV. Each energy had a search for lower electronic states. rev-vdW-DF2's also tested for a magnet, and the other methods have spin only where it found one. Wavenumbers are with the slab held still, so by the reduced mass the stretch of a bond to one of its atoms is too low, by up to about half where that atom is much the lighter. Reactants and products are each at their lowest found, and apart, from runs that aren't among those timed here. For a metal complex that any cycle doses, a whole silane, H2, O2, O3 and N2O, that is only among the forms in which it lands from the gas. Atoms count as bonded within 1.22 times the sum of their covalent radii plus 0.1 Å, and hollows of different stacking aren't told apart.", "search": "The learned potential PET-MAD began 36 scans and 80 guesses with the bonds half made, and refined the lowest, which it also tried at 24 other places. Another learned potential climbed from 32 copies of the lowest tops. DFT tried 3 of the lowest paths, and a lower one may exist. Moves between sites and conformers are taken to be faster than the step. One calculator jumped between all these structures, which is the likely cause of any warning on its trajectory's energy.", "known_errors": ["Against 15 barriers of small molecules on Ru, Rh, Ir and NiAl, derived from measurements (three are those of functionals that match molecular beams, one of them RPBE), the mean absolute error was 0.41 eV (46% of the mean size) in rev-vdW-DF2, 0.50 (55%) in r²SCAN+rVV10, 0.35 (39%) in optB88-vdW and 0.16 (18%) in RPBE. On average rev-vdW-DF2 put the 7 from the gas 0.56 eV (77%) too low, the 5 splittings on the surface 0.29 eV (31%) too low and the 3 recombinations 0.28 eV (22%) too high. In rev-vdW-DF2, 29 differences between them of over 0.2 eV (0.87 on average) were 58% off, and 86% had the right sign. So rev-vdW-DF2 missed our pass mark (0.2 eV and 25%, with differences under 50% off and 85% right in sign). RPBE met it. Trends between faces are barely tested. No measured case had a halogen, a precursor or a large ligand, or was on Mo or a silicide.", "A random 162 steps were searched again on PET-MAD alone, about three times as hard and from another seed. In rev-vdW-DF2 its top was over 0.1 eV lower (about 14% of a typical barrier) in 24, and that much higher in 11. Only 10 of the lower ones were converged saddles that lead to the products, and those were at most 0.5 eV lower.", "As a test of the program alone, VASP made r²SCAN+rVV10 single points on the same structures for 1099 steps of smaller fragments without spin. Its barriers differed from our DFT code's by a mean 0.004 eV (0.6% of their mean size), and by at most 0.03."], "outcome": "On the lowest proposed path DFT couldn't converge this step's saddle, so the barrier is only an estimate, which may be too high or too low. The top is no stationary point: DFT relaxed it with its reacting coordinates held where PET-MAD's path was highest, and with springs on any other bond within the adsorbate that was about to part. ", "in_rev-vdW-DF2": {"apart": {"Br*": "Br to 2 Mo", "HBr*": "no bond to the slab", "SiH3SiH2*": "Si to 1 Mo and 1 Si; Si to 2 Mo; H to 1 Mo"}, "at_the_top": {"bonds_to_the_slab_Å": {"Si1–Mo(s)": [2.49, 2.73], "H4–Mo(s)": [1.86]}, "own_bonds_Å": {"Si1–H3": 1.5, "Si1–H4": 1.63, "Si1–Si5": 2.35, "Si5–H6": 1.5, "Si5–H7": 1.5, "Si5–H8": 1.5, "H2–Br9": 1.43}, "bader_charge_e": -0.28, "bader_charges_e": {"Si1": 1.0, "H2": 0.09, "H3": -0.64, "H4": -0.56, "Si5": 1.95, "H6": -0.64, "H7": -0.65, "H8": -0.64, "Br9": -0.18}, "work_function_eV": {"clean": 4.92, "with_it": 5.04}, "d_band_centre_of_the_bonded_atoms_when_clean_eV": -0.32, "largest_move_of_a_slab_atom_Å": 0.21, "wavenumbers_cm-1": "326i 241i 24 35 39 53 61 90 113 192 266 360 432 471 488 648 721 836 904 911 1321 1509 2093 2127 2142 2147 2352"}}, "notes": ["Si2H6* has no energy, as it relaxed to SiH3SiH2* + H*."], "run_times": ["a search for a fragment's poses with the learned potential PET-MAD (62 atoms): 416 s on 16 vCPUs (Intel Xeon).", "a search for a step's saddles with the learned potential PET-MAD (63 atoms): 3,188 s on 16 vCPUs (AMD EPYC).", "rev-vdW-DF2 search for a saddle and its ends in our DFT code, with the learned potential PET-MAD choosing the steps, 2 runs (63 atoms): 359 to 4,497 s each on 16 vCPUs (AMD EPYC, Intel Xeon).", "rev-vdW-DF2 relaxation of a slab in our DFT code (54 atoms): 20 s on 16 vCPUs (AMD EPYC).", "rev-vdW-DF2 single point on a slab in our DFT code, with a search for lower electronic states, 3 runs (54 to 63 atoms): 17 to 234 s each on 16 vCPUs (AMD EPYC, Intel Xeon).", "r²SCAN+rVV10 single point on a slab in our DFT code, with a search for lower electronic states, 2 runs (54 to 63 atoms): 51 to 155 s each on 16 vCPUs (AMD EPYC, Intel Xeon).", "optB88-vdW single point on a slab in our DFT code, with a search for lower electronic states, 2 runs (54 to 63 atoms): 28 to 41 s each on 16 vCPUs (AMD EPYC, Intel Xeon).", "RPBE single point on a slab in our DFT code, with a search for lower electronic states, 2 runs (54 to 63 atoms): 36 to 41 s each on 16 vCPUs (Intel Xeon).", "searches for saddles and their ends with a learned potential, and not DFT (63 atoms): 29 s on one shared H100.", "rev-vdW-DF2 force constants of an adsorbate by finite differences in our DFT code, 2 runs (63 atoms): 212 to 327 s each on 16 vCPUs (AMD EPYC)."]}